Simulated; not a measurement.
{"formula": "CeCo3B2", "space_group": "P6/mmm", "property": "relaxed structure and ground state", "method": {"name": "LAK", "program": "VASP 6.6.1", "in_general": "The crystal is relaxed with density functional theory in VASP, a plane-wave PAW code, using LAK, a meta-GGA functional, with spin. DFT starts from a learned potential's guess (PET-MAD or PET-OMat) where that lies near the starting structure, and from the starting structure too where the guess goes far. A few collinear magnetic orders are tried wherever a moment survives, and the relaxation keeps the starting symmetry unless such an order lowers it. All this is at 0 K, for perfectly ordered crystals, without zero-point energy, spin–orbit coupling, a Hubbard U or long-range dispersion forces. VASP gives the energies, forces and stresses, and our own optimiser moves the atoms and the cell, with the stress corrected for the finite cutoff."}, "notes": ["Ce's 4f electrons are in the valence. Functionals often place such levels poorly, and we haven't tested LAK on them."], "values": {"volume_Å3_per_atom": 11.67, "density_g_per_cm3": 8.03, "formation_energy_eV_per_atom": -0.194, "band_gap_eV": 0.0, "magnetic_order": "ferrimagnetic", "net_spin_moment_μB_per_formula_unit": 0.01, "largest_atomic_spin_moment_μB": 1.16}, "structure": {"cell": {"a": 5.232, "c": 2.953}, "sites": [["Ce", "1a", 0, 0, 0], ["Co", "3g", 0.5, 0, 0.5], ["B", "2c", "1/3", "2/3", 0]], "relaxed_in": "LAK", "starting_structure": "a measured one from the Crystallography Open Database", "before_relaxation": {"space_group": "P6/mmm", "cell": {"a": 5.061, "c": 3.038}, "sites": [["Ce", "1a", 0, 0, 0], ["Co", "3g", 0.5, 0, 0.5], ["B", "2c", "1/3", "2/3", 0]]}}, "measured": ["Measured at an unlisted temperature: a = 5.061 Å and c = 3.038 Å (Monatshefte für Chemie 104, 1623, 1973; COD 1510931). The relaxed volume is 3.9% larger."], "notes_on_the_results": {"notes": ["Relaxed CeCo₃B₂: space group P6/mmm, 6 atoms in the primitive cell, 11.67 Å³ per atom, 8.03 g/cm³", "Neighbours: Ce has 2 Ce at 2.95 Å, 12 Co at 3.00 Å and 6 B at 3.02 Å. Co has 4 B at 2.11 Å, 4 Co at 2.62 Å and 4 Ce at 3.00 Å [2 more Co at 2.95 Å]. B has 6 Co at 2.11 Å and 3 Ce at 3.02 Å [BCo₆Ce₃ tricapped trigonal prism].", "Formation energy: −0.194 eV per atom, from fcc Ce (space group Fm-3m, antiferromagnetic in LAK), ferromagnetic fcc Co (space group Fm-3m; LAK puts this form 66 meV per atom lower than hcp Co) and α-rhombohedral B (space group R-3m).", "Magnetism: ferrimagnetic, with a net moment of 0.01 μB per formula unit (μ₀M = 0.001 T). Co spins are opposed in 2/3 of the Co–Co pairs at 2.62 Å and in none at 2.95 Å. The moments within atomic spheres, whose radii are about 0.4 of each atom's shortest bond and so grow with it, are Ce 0.77; Co 1.10 and −1.16 μB.", "This is the lowest state found from 11 collinear starts. On the structure relaxed from parallel spins, rougher runs with fewer k-points give the states these energies in meV per Ce or Co atom, by the share of pairs that are opposed: this order (2/3 of Co–Co at 2.60 Å, none at 2.95 Å, 2/3 at 4.50 Å and 2/3 of Ce–Co at 2.99 Å), −32; 2/3 of Co–Co at 2.60 Å, none at 2.95 Å, 1/3 at 4.50 Å and 2/3 of Ce–Co at 2.99 Å, −27; 1/3 of Co–Co at 2.60 Å, none at 2.95 Å, 2/3 at 4.50 Å and 2/3 of Ce–Co at 2.99 Å (0.6 μB on Ce), −16.1; Ce opposed to Co (none of Co–Co at 2.60 Å, none at 2.95 Å, none at 4.50 Å and all of Ce–Co at 2.99 Å) (0.8 μB on Co), 0. With each relaxed and with the full k-points, this state lies 34 meV per Ce or Co atom below the state that parallel spins led to. Some spins of a parallel start turned over by themselves, so there is no relaxed parallel state to compare with. The list leaves out further states, from −12.8 up.", "This order strains the crystal by up to 0.9%, which is averaged out in the structure above.", "Band gap (LAK): none, so it is a metal. The density of states at the Fermi level, averaged over about 0.1 eV, is 0.41 per eV per atom. Its spin polarisation is 50%, in favour of the spin of the positive moments."]}, "run_times": {"this_calculation": ["VASP, LAK single point, 12 runs: from 1.9 min (6 atoms, 396 k-points, light settings) to 90 min (12 atoms, 198 k-points, spin-polarised, light settings) on 4 vCPUs, summing to 7.7 h.", "VASP, LAK single point, 4 runs (spin-polarised): from 28 min to 55 min (both of those: 12 atoms, 216 k-points, light settings) on 16 vCPUs (AMD EPYC), summing to 2.8 h.", "The learned potential PET-OMat, finite-difference Hessian to precondition DFT's relaxation, 6 runs: from 8 s to 15 s (both of those: 6 atoms) on 4 vCPUs (Intel Xeon), summing to 70 s.", "VASP, LAK relaxation, 6 runs (spin-polarised): from 10 min (6 atoms, 360 k-points, 5 steps) to 3.2 h (12 atoms, 180 k-points, 11 steps) on 16 vCPUs, summing to 8.1 h.", "VASP, LAK single point with band energies (6 atoms, 832 k-points, bands at 264 k-points, spin-polarised): 22 min on 16 vCPUs (Intel Xeon).", "Together these used 211 vCPU-hours."]}}